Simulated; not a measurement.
{"formula": "ScWCr", "space_group": "Imma", "property": "altermagnetism and spin splitting", "method": {"name": "r²SCAN", "program": "dft", "known_error": "Its classing of a given order agreed with a second analysis for all 137 antiferromagnets in our tests, so it is as sure as the calculated order and structure."}, "notes": ["The values leave out spin–orbit coupling.", "The remaining notes are on the crystal's structure and ground state.", "r²SCAN puts the magnetic metals Cr, Fe and Co too low in energy beside many of their compounds, so one that has been made can seem unstable, most of all where that element is among its competing phases.", "r²SCAN can give a metal moments that are too large, or that the real one lacks, and can choose the wrong order.", "r²SCAN's large moments on Cr made several metals' volumes over 5% too large in our tests."], "values": {"is_altermagnet": false, "largest_spin_moment_within_a_sphere_μB": 2.51, "best_other_order_less_best_altermagnet_meV_per_magnetic_atom": -27}, "structure": {"cell": {"a": 5.3, "b": 5.217, "c": 7.541}, "sites": [["Sc", "4e", 0, 0.25, 0.627], ["W", "4a", 0, 0, 0], ["Cr", "4c", 0.25, 0.25, 0.25]], "relaxed_in": "r²SCAN", "starting_structure": "a calculated one from the Alexandria database"}, "ground_state": {"method": "r²SCAN", "program": "dft", "energy_above_hull_meV_per_atom": 185, "magnetic_order": "antiferromagnetic"}, "notes_on_the_results": {"notes": ["In the calculated order, spins are opposed in all of the Cr–Cr pairs at 2.65 Å. The real crystal's pattern can be another.", "It isn't an altermagnet, since a translation takes one spin's atoms to the other's, which makes the two spins' bands the same at every k-point. Of the orders that were searched, the best altermagnet lies 27 meV per Cr higher. That compares the best order of each sort on the structure and k-points of the search's rougher runs, and so leaves out what each gains by relaxing."]}}